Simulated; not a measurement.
{"formula": "C22H12S4", "space_group": "P-1", "property": "orbital make-up of the electronic states", "method": {"name": "r²SCAN+rVV10, with Löwdin's projections of the states", "program": "our DFT code", "known_error": "In our tests on 61 crystals, our DFT code and VASP agreed within 0.05 eV on a centre and 1 point on a share nine times in ten, but another choice of orbitals often changes a share by 10 to 60% of itself, and typically moves a centre by 0.1 eV, or by 0.3 for an early metal's d and 0.7 for a metal's p."}, "notes": ["Our DFT code projects the states on free atoms' orbitals, made orthogonal by Löwdin's method, and our own script averages over energy, so counts and shares are approximate.", "A shell's centre is the mean energy of the middle 80% of its filled states, over all its element's atoms, and its marks are the means around their 10% and 90% points. Its count includes its share of the bonds, so a formally empty shell has one too.", "Energies are from the valence-band top, and states are counted down to −12 eV, or −17 for C 2p and S 3p. A shell may have gaps between its marks, so its centre is a mean and needn't be a level. Weight in a distant band can pull a mark far out, and the centre too.", "The shares of the highest filled and the lowest empty state are means over any states that are degenerate with them. Those within 0.3 eV can differ, since a flatter band nearby can outweigh that state.", "The rest of the states lies in shells that aren't named, such as most elements' outer s, or in no orbital, as between the atoms."], "caution": "The crystal's structure or ground state is in some doubt; see the notes after the results.", "structure": {"cell": {"a": 5.899, "b": 7.749, "c": 18.018, "alpha": 86.44, "beta": 82.53, "gamma": 85.46}, "sites": [["C", "2i", 0.0387, 0.0269, 0.4645], ["C", "2i", 0.0385, 0.2672, 0.2652], ["C", "2i", 0.0472, 0.2559, 0.6983], ["C", "2i", 0.0641, 0.2357, 0.776], ["C", "2i", 0.0762, 0.1746, 0.3305], ["C", "2i", 0.0879, 0.8606, 0.0981], ["C", "2i", 0.1062, 0.8427, 0.1735], ["C", "2i", 0.1029, 0.1981, 0.9299], ["C", "2i", 0.1823, 0.3668, 0.1362], ["C", "2i", 0.216, 0.2747, 0.2045], ["C", "2i", 0.2151, 0.3332, 0.6505], ["C", "2i", 0.2578, 0.2957, 0.8043], ["C", "2i", 0.2726, 0.2738, 0.8821], ["C", "2i", 0.2936, 0.0868, 0.3381], ["C", "2i", 0.3567, 0.371, 0.0778], ["C", "2i", 0.3901, 0.8077, 0.8492], ["C", "2i", 0.4054, 0.3963, 0.6788], ["C", "2i", 0.4267, 0.3773, 0.7541], ["C", "2i", 0.4281, 0.7168, 0.915], ["C", "2i", 0.4346, 0.186, 0.212], ["C", "2i", 0.4606, 0.4701, 0.535], ["C", "2i", 0.4691, 0.0923, 0.28], ["H", "2i", 0.0166, 0.4343, 0.1307], ["H", "2i", 0.0996, 0.7898, 0.3231], ["H", "2i", 0.1167, 0.1832, 0.9895], ["H", "2i", 0.1269, 0.6652, 0.7406], ["H", "2i", 0.2209, 0.9208, 0.0603], ["H", "2i", 0.2522, 0.8883, 0.1954], ["H", "2i", 0.2251, 0.8763, 0.8436], ["H", "2i", 0.2917, 0.7127, 0.9615], ["H", "2i", 0.3274, 0.4418, 0.0257], ["H", "2i", 0.3656, 0.9758, 0.7144], ["H", "2i", 0.4206, 0.3187, 0.9032], ["H", "2i", 0.429, 0.5738, 0.2242], ["S", "2i", 0.133, 0.8429, 0.5921], ["S", "2i", 0.2094, 0.3611, 0.5542], ["S", "2i", 0.321, 0.9778, 0.4243], ["S", "2i", 0.4001, 0.4998, 0.3871]], "relaxed_in": "r²SCAN+rVV10", "starting_structure": "a measured one from the Crystallography Open Database"}, "values": {"filled_shells": {"C 2p": {"electrons_per_atom": 3.1, "centre_eV": null, "lower_mark_eV": null, "upper_mark_eV": -2.5}, "H 1s": {"electrons_per_atom": 0.7, "centre_eV": -7.06, "lower_mark_eV": -10.8, "upper_mark_eV": -4.4}, "S 3p": {"electrons_per_atom": 3.9, "centre_eV": -4.89, "lower_mark_eV": -9.3, "upper_mark_eV": -1.4}}, "shares_within_0.3_eV_of_the_valence_band_top_percent": {"S 3p": 53, "C 2p": 44, "the rest": 2}, "shares_within_0.3_eV_of_the_conduction_band_bottom_percent": {"C 2p": 87, "S 3p": 6, "the rest": 7}, "shares_of_the_highest_filled_state_percent": {"C 2p": 49, "S 3p": 48, "the rest": 2}, "shares_of_the_lowest_empty_state_percent": {"C 2p": 93, "S 3p": 1, "the rest": 5}}, "ground_state": {"method": "r²SCAN+rVV10", "program": "our DFT code", "energy_above_hull_meV_per_atom": 175, "magnetic_order": "none"}, "notes_on_the_results": {"notes": ["Part of C 2p lies far down, among the s bands, which pull its lower mark down to −13.1 eV, and can pull its centre too, which comes out at −6.74 eV, so neither is given as a value.", "The remaining notes are on the crystal's structure and ground state.", "In our tests on crystals of molecules, so narrow a gap in r²SCAN+rVV10 was typically 25 to 40% narrower than HSE06's, which may itself be too narrow."]}, "run_times": {"this_property": ["Our DFT code, r²SCAN+rVV10 single point with density of states (76 atoms, 60 k-points, 280-point k-mesh for the density of states): 4.3 min on 16 vCPUs (AMD EPYC)."]}}